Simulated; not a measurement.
{"property": "hyperfine couplings of a paramagnetic defect, as ESR and ENDOR would see them", "host": "cubic BN", "formula": "BN", "defect": "C on a site of B next to a vacancy of B", "symbol": "C_B–v_B", "charge": -1, "spin_S": "1/2", "method": "Every coupling is calculated by DFT, and not measured, in the plane-wave PAW program VASP 6.6.1 (a patched build), with the tensors as in Szász, Hornos, Marsman and Gali (Phys. Rev. B 88, 075202). Each is under its method's name: the screened hybrid HSE06; DD-PBE0, an unscreened hybrid with a share of 1/ε∞ = 0.224 of exact exchange (with ε∞ from r²SCAN in our DFT code); the meta-GGA r²SCAN; or the GGA PBEsol. With less exact exchange a trapped carrier tends to spread further. The cell has 216 sites, on r²SCAN's lattice from our DFT code, with the Γ point alone, a cutoff of 400 eV and the PAW files B, C and N. The starting structure and the spin came from an earlier search over sites, shapes and spins, in r²SCAN and HSE06 in our DFT code. HSE06 relaxed it at that spin, aiming at forces under 0.05 eV/Å. Each method was then made self-consistent at that one structure and spin, from HSE06's orbitals. The contact term includes VASP's perturbative term for the core's polarisation at B, C and N, which VASP finds with a GGA's potential in every method. The calculation is scalar-relativistic, with no spin–orbit coupling, and so has no g shift and no orbital term. It has no vibrations either. Nuclear spins, moments and abundances are from EasySpin's table, after Stone (IAEA INDC(NDS)-0658 and 0650).", "lab_check": "For nuclei other than transition-metal guests' own, the method passed its check against 73 measured couplings of 45 centres: HSE06's median error in a coupling's size was 7%, with 65 within 30%. DD-PBE0's was 7%, r²SCAN's 10% and PBEsol's 19%. HSE06's median error in 16 measured quadrupole couplings' sizes was 8%, and 58 of 71 centres had the point group of their source's model. Signs weren't checked, and many of the measured values were read from abstracts or from others' tables. Another 8 measured centres have no finished calculation.", "known_error": "In tests in HSE06 on a few centres, the largest coupling of the atom with the most spin changed by up to 7% in a cell twice as large (5 centres, in SiC, AlN, Si₃N₄ and HfO₂), by up to 3% with a higher cutoff and finer grids (9 centres), and by under 1% when relaxed further (10). In the first two of those tests, weaker couplings changed by up to 11% and 6%. All of those were at the Γ point. For five more centres in smaller cells of InGaZnO₄, In₂O₃ and ZnO, three of them at a mean-value point, the higher cutoff and finer grids changed none by over 4%. In narrower gaps the spin reaches further, and the errors are larger: for Se⁺ in Si, in PBEsol, 512 sites on a mesh changed the nearest Si's coupling by about 20%, and a weaker one by over a factor of two. Each PAW file was tested on a few small radicals or free ions, against all-electron X2C in PySCF in the same functional, with the coupling's operator by our own code. Each isotope below has VASP's error in a for the worst test with s-like spin, and for the worst with pure p or d spin, whose a comes from polarisation alone, where there was such a test. Those errors are percentages of the all-electron HSE06 value, and a positive one lies on the side away from zero. With p or d spin, much of r²SCAN's and PBEsol's difference from HSE06 in a is this error in the core's treatment, so b and the atoms' spins compare the functionals more fairly. The field gradients weren't tested in that way. Quadrupole couplings of B, Zn, Ga, Ge and In may be somewhat off. Searching 61 defects again, with three times the random moves, found a lower state at 7 of their 183 stable charges (4%).", "definitions": "Couplings are for H = S·A·I, with the state's whole spin S, and include the sign of the isotope's magnetic moment. The isotropic part a is the contact term. The axial part b is half of the dipolar principal value of largest size, so an axial tensor has a + 2b along its axis and a − b across it. At g = 2, 28.0 MHz splits a line by 1 mT. Vzz is the electric field gradient's principal value of largest size, and η is |Vxx − Vyy|/|Vzz|. In the methods other than HSE06, b and Vzz are from the principal values whose axes lie nearest to HSE06's. An atom's spin is the net spin, in electrons, of all the space that is nearer to it than to any other atom, so a vacancy's is shared among its neighbours. The parts by angular momentum are those within its PAW sphere, which misses much of a diffuse orbital and can take in some of a neighbour's. Places are in Å from the defect's middle. They and the axes are in the Cartesian frame of the primitive cell below. A small v is a vacancy.", "structure_in_HSE06": {"in_words": "One C lies on a 4-fold site of B, with 4 N at 1.40 to 1.55 Å. A 4-fold site of B is empty, 2.52 Å from the C.", "atoms_as_element_x_y_z_spin": ["C -0.02 -0.89 0.89 0.00", "N -0.92 -0.13 0.13 0.00", "N 0.88 -1.78 0.04 0.00", "N 0.88 -0.04 1.78 0.00", "N -0.85 -1.81 1.81 0.00", "N 0.98 1.88 0.07 0.08", "N 0.98 -0.07 -1.89 0.08", "N -0.96 1.89 -1.89 0.66"]}, "spin_on_all_atoms_by_element": {"HSE06": {"B": -0.02, "C": 0.0, "N": 1.02}, "DD-PBE0": {"B": -0.01, "C": 0.0, "N": 1.01}, "r²SCAN": {"B": -0.02, "C": 0.0, "N": 1.02}, "PBEsol": {"B": 0.02, "C": 0.0, "N": 0.98}}, "isotopes": {"¹³C": {"I": "1/2", "γ/2π_MHz/T": 10.708, "natural_abundance_percent": 1.07, "tests_on_radicals": {"with s-like spin": {"all_electron_a_in_HSE06_MHz": 288, "VASP's_error_percent": {"HSE06": 1, "r²SCAN": 9, "PBEsol": 5}}, "with pure p spin": {"all_electron_a_in_HSE06_MHz": 83.2, "VASP's_error_percent": {"HSE06": 5, "r²SCAN": 40, "PBEsol": 19}}, "VASP's_error_in_b_in_HSE06_percent": 3}}, "¹⁴N": {"I": "1", "γ/2π_MHz/T": 3.078, "Q_barn": 0.02044, "natural_abundance_percent": 99.632, "tests_on_radicals": {"with s-like spin": {"all_electron_a_in_HSE06_MHz": 127, "VASP's_error_percent": {"HSE06": 2, "r²SCAN": 13, "PBEsol": 5}}, "with pure p spin": {"all_electron_a_in_HSE06_MHz": 26.2, "VASP's_error_percent": {"HSE06": 6, "r²SCAN": 67, "PBEsol": 22}}, "VASP's_error_in_b_in_HSE06_percent": 3}}, "¹¹B": {"I": "3/2", "γ/2π_MHz/T": 13.663, "Q_barn": 0.04059, "natural_abundance_percent": 80.1, "tests_on_radicals": {"with s-like spin": {"all_electron_a_in_HSE06_MHz": 375, "VASP's_error_percent": {"HSE06": 1, "r²SCAN": 2, "PBEsol": 4}}, "with pure p spin": {"all_electron_a_in_HSE06_MHz": -22.0, "VASP's_error_percent": {"HSE06": 99, "r²SCAN": -81, "PBEsol": 5}}, "VASP's_error_in_b_in_HSE06_percent": 2}}}, "about_the_shells": "No symmetry was imposed on the runs. The approximate point group has those of the crystal's operations that keep the nearby atoms within 0.07 Å (0.2 Å in a flexible network, if its bonds match), and the main spins and their couplings within 15%, in HSE06 or on a mesh if one was run. Spins and tensors are averaged over it, since the supercell and its k-point often have less symmetry than the defect. Where they split like nuclei by more than that, the group found is too low. A shell is the nuclei of one element that lie about as far from the defect's middle and whose principal values match within about 5% of the largest, by symmetry or by chance. Its values are their mean, and its place, neighbours and axis are those of one of them. Only the defect's own atoms, those with the most spin and the most strongly coupled are given, and none that lies nearly as close to the defect's image in the next cell. The values are for one frozen structure, whose spin can be gathered on fewer atoms than ESR finds. A real centre that hops or tunnels between like distortions shows their average, and one on another of the host's sites may differ.", "approximate_point_group": "Cs", "shells": [{"nucleus": "¹³C", "count": 1, "role": "the defect's own", "place_Å": "-0.02 -0.89 0.89", "from_the_nearest_atom_with_the_most_spin_Å": 4.05, "neighbours": "4 N at 1.40 to 1.55 Å", "spin_on_each_atom": {"HSE06": 0.001, "DD-PBE0": 0.001, "r²SCAN": 0.001, "PBEsol": 0.0}, "spin_in_its_sphere_in_HSE06": {"p": 0.001}, "isotropic_a_MHz": {"HSE06": 0.76, "DD-PBE0": 0.76, "r²SCAN": 0.64, "PBEsol": -0.01}, "core's_part_of_a_in_HSE06_MHz": -0.1, "axial_b_MHz": {"HSE06": 0.38, "DD-PBE0": 0.38, "r²SCAN": 0.39, "PBEsol": 0.41}, "principal_values_in_HSE06_MHz": [1.51, 0.4, 0.38], "axis_of_b_in_HSE06": "0.24 -0.69 0.69"}, {"nucleus": "¹⁴N", "count": 1, "role": "the one with the most spin in HSE06", "place_Å": "-0.96 1.89 -1.89", "neighbours": "3 B at 1.51 to 1.52 Å", "spin_on_each_atom": {"HSE06": 0.661, "DD-PBE0": 0.647, "r²SCAN": 0.592, "PBEsol": 0.464}, "spin_in_its_sphere_in_HSE06": {"s": 0.028, "p": 0.47}, "isotropic_a_MHz": {"HSE06": 55.2, "DD-PBE0": 53.2, "r²SCAN": 64.6, "PBEsol": 34.0}, "core's_part_of_a_in_HSE06_MHz": -34.9, "axial_b_MHz": {"HSE06": 35.2, "DD-PBE0": 34.6, "r²SCAN": 32.1, "PBEsol": 24.5}, "principal_values_in_HSE06_MHz": [126, 20.0, 19.9], "axis_of_b_in_HSE06": "0.60 -0.57 0.57", "quadrupole_coupling_eQVzz/h_MHz": {"HSE06": 2.56, "DD-PBE0": 2.44, "r²SCAN": 1.88, "PBEsol": 0.83}, "η_in_HSE06": 0.03}, {"nucleus": "¹¹B", "count": 1, "place_Å": "0.04 2.70 -2.70", "from_the_nearest_atom_with_the_most_spin_Å": 1.51, "neighbours": "4 N at 1.51 to 1.59 Å", "spin_on_each_atom": {"HSE06": -0.008, "DD-PBE0": -0.007, "r²SCAN": -0.01, "PBEsol": -0.002}, "spin_in_its_sphere_in_HSE06": {"s": -0.004, "p": -0.014}, "isotropic_a_MHz": {"HSE06": -19.5, "DD-PBE0": -18.8, "r²SCAN": -20.7, "PBEsol": -11.5}, "core's_part_of_a_in_HSE06_MHz": 2.22, "axial_b_MHz": {"HSE06": 2.79, "DD-PBE0": 2.73, "r²SCAN": 2.39, "PBEsol": 1.88}, "principal_values_in_HSE06_MHz": [-22.6, -21.9, -13.9], "axis_of_b_in_HSE06": "0.67 0.53 -0.53", "quadrupole_coupling_eQVzz/h_MHz": {"HSE06": 0.48, "DD-PBE0": 0.49, "r²SCAN": 0.53, "PBEsol": 0.52}, "η_in_HSE06": 0.7}, {"nucleus": "¹¹B", "count": 2, "place_Å": "-1.76 0.88 -2.69", "from_the_nearest_atom_with_the_most_spin_Å": 1.52, "neighbours": "4 N at 1.52 to 1.59 Å", "spin_on_each_atom": {"HSE06": -0.005, "DD-PBE0": -0.005, "r²SCAN": -0.007, "PBEsol": 0.001}, "spin_in_its_sphere_in_HSE06": {"s": -0.004, "p": -0.012}, "isotropic_a_MHz": {"HSE06": -18.6, "DD-PBE0": -18.0, "r²SCAN": -19.9, "PBEsol": -10.7}, "core's_part_of_a_in_HSE06_MHz": 1.98, "axial_b_MHz": {"HSE06": 3.02, "DD-PBE0": 2.97, "r²SCAN": 2.66, "PBEsol": 2.19}, "principal_values_in_HSE06_MHz": [-22.0, -21.3, -12.6], "axis_of_b_in_HSE06": "0.51 0.70 0.51", "quadrupole_coupling_eQVzz/h_MHz": {"HSE06": 0.47, "DD-PBE0": 0.48, "r²SCAN": 0.52, "PBEsol": 0.51}, "η_in_HSE06": 0.73}, {"nucleus": "¹⁴N", "count": 2, "place_Å": "0.98 1.88 0.07", "from_the_nearest_atom_with_the_most_spin_Å": 2.75, "neighbours": "3 B at 1.47 to 1.48 Å", "spin_on_each_atom": {"HSE06": 0.078, "DD-PBE0": 0.082, "r²SCAN": 0.102, "PBEsol": 0.134}, "spin_in_its_sphere_in_HSE06": {"s": 0.005, "p": 0.057}, "isotropic_a_MHz": {"HSE06": 10.6, "DD-PBE0": 10.7, "r²SCAN": 13.3, "PBEsol": 12.4}, "core's_part_of_a_in_HSE06_MHz": -4.14, "axial_b_MHz": {"HSE06": 4.45, "DD-PBE0": 4.67, "r²SCAN": 5.71, "PBEsol": 7.01}, "principal_values_in_HSE06_MHz": [19.5, 6.15, 6.1], "axis_of_b_in_HSE06": "0.68 0.37 0.63", "quadrupole_coupling_eQVzz/h_MHz": {"HSE06": -2.75, "DD-PBE0": -2.72, "r²SCAN": -2.54, "PBEsol": -2.06}, "η_in_HSE06": 0.05}, {"nucleus": "¹⁴N", "count": 2, "place_Å": "-2.69 1.80 -3.61", "from_the_nearest_atom_with_the_most_spin_Å": 2.44, "neighbours": "4 B at 1.56 to 1.59 Å", "spin_on_each_atom": {"HSE06": 0.04, "DD-PBE0": 0.04, "r²SCAN": 0.04, "PBEsol": 0.035}, "spin_in_its_sphere_in_HSE06": {"s": 0.003, "p": 0.031}, "isotropic_a_MHz": {"HSE06": 8.12, "DD-PBE0": 7.94, "r²SCAN": 8.4, "PBEsol": 5.97}, "core's_part_of_a_in_HSE06_MHz": -2.33, "axial_b_MHz": {"HSE06": 2.58, "DD-PBE0": 2.56, "r²SCAN": 2.57, "PBEsol": 2.15}, "principal_values_in_HSE06_MHz": [13.3, 5.58, 5.51], "axis_of_b_in_HSE06": "0.68 -0.31 0.67", "quadrupole_coupling_eQVzz/h_MHz": {"HSE06": 0.16, "DD-PBE0": 0.15, "r²SCAN": 0.11, "PBEsol": 0.04}, "η_in_HSE06": 0.18}, {"nucleus": "¹⁴N", "count": 1, "place_Å": "-0.88 3.61 -3.61", "from_the_nearest_atom_with_the_most_spin_Å": 2.43, "neighbours": "4 B at 1.56 to 1.59 Å", "spin_on_each_atom": {"HSE06": 0.038, "DD-PBE0": 0.038, "r²SCAN": 0.037, "PBEsol": 0.031}, "spin_in_its_sphere_in_HSE06": {"s": 0.003, "p": 0.029}, "isotropic_a_MHz": {"HSE06": 7.77, "DD-PBE0": 7.59, "r²SCAN": 7.89, "PBEsol": 5.57}, "core's_part_of_a_in_HSE06_MHz": -2.22, "axial_b_MHz": {"HSE06": 2.46, "DD-PBE0": 2.43, "r²SCAN": 2.4, "PBEsol": 1.94}, "principal_values_in_HSE06_MHz": [12.7, 5.36, 5.27], "axis_of_b_in_HSE06": "0.34 -0.67 0.67", "quadrupole_coupling_eQVzz/h_MHz": {"HSE06": 0.09, "DD-PBE0": 0.08, "r²SCAN": 0.06, "PBEsol": 0.07}}, {"nucleus": "¹¹B", "count": 2, "place_Å": "1.80 2.68 -0.87", "from_the_nearest_atom_with_the_most_spin_Å": 3.05, "neighbours": "4 N at 1.48 to 1.60 Å", "spin_on_each_atom": {"HSE06": -0.002, "DD-PBE0": -0.002, "r²SCAN": -0.002, "PBEsol": 0.0}, "spin_in_its_sphere_in_HSE06": {"s": -0.001, "p": -0.002}, "isotropic_a_MHz": {"HSE06": -3.15, "DD-PBE0": -3.21, "r²SCAN": -4.5, "PBEsol": -3.6}, "core's_part_of_a_in_HSE06_MHz": 0.32, "axial_b_MHz": {"HSE06": 0.67, "DD-PBE0": 0.66, "r²SCAN": 0.65, "PBEsol": 0.7}, "principal_values_in_HSE06_MHz": [-4.12, -3.5, -1.82], "axis_of_b_in_HSE06": "0.88 0.48 0.04", "quadrupole_coupling_eQVzz/h_MHz": {"HSE06": -1.22, "DD-PBE0": -1.22, "r²SCAN": -1.22, "PBEsol": -1.09}, "η_in_HSE06": 0.09}], "agreement_between_methods": {"about": "Each is against HSE06. The overlap is 1 − Σ|s − s′|/Σ(|s| + |s′|) over all atoms, and is 1 where their spins are the same. The counts and the mean are over the shells above that have a principal value of 5 MHz or more in HSE06, and the mean is of the changes' sizes, in the principal value whose axis lies nearest to that of HSE06's largest. DD-PBE0 has nearly HSE06's share of exact exchange in this host, so their agreement is little test.", "DD-PBE0": {"overlap_of_the_atoms'_spins": 0.99, "shells_with_the_same_sign_of_a": "6 of 6", "same_strongest_shell": true, "mean_change_in_the_largest_principal_value_percent": 2}, "r²SCAN": {"overlap_of_the_atoms'_spins": 0.92, "shells_with_the_same_sign_of_a": "6 of 6", "same_strongest_shell": true, "mean_change_in_the_largest_principal_value_percent": 7}, "PBEsol": {"overlap_of_the_atoms'_spins": 0.79, "shells_with_the_same_sign_of_a": "6 of 6", "same_strongest_shell": true, "mean_change_in_the_largest_principal_value_percent": 32}}, "host_crystal": {"space_group": "F-43m", "primitive_cell_Å": ["1.8049 -1.8049 0.0000", "-1.8049 0.0000 -1.8049", "1.8049 1.8049 0.0000"], "supercell_matrix": [[-3, 0, 3], [-3, 0, -3], [-3, -6, -3]], "nearest_image_Å": 10.8}, "run_times": ["a rough start in PBEsol or PBEsol+U, an HSE06 relaxation, and the couplings in HSE06 and then in the three other methods, in VASP (215 atoms): 2,629 s on 16 vCPUs (AMD EPYC)."]}